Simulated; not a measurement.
{"series": "Atoms on a site of Se, in monolayer InSe", "what_changes": "what is put in", "about": "These values are gathered from the members' own records, and the series may have further members that aren't given here. A pair of members is compared in the methods that have both. The methods disagree on it if two put it in opposite orders, each by more than any stated margin, and it's otherwise too close to tell if one is within that margin. Signs are counted likewise. A percentage is null where the mean size is within the margin. Agreement between methods doesn't show that they're right.", "quantities": [{"quantity": "the neutral defect's formation energy, with every element from its own phase, in eV", "methods_and_checks": ["Plane-wave DFT, of single defects or pairs in free-standing monolayers, in cells of 72 to 252 sites at Γ, with no spin–orbit coupling. Each charge's lowest shape and spin was searched for, and charged cells are corrected to a lone defect. HSE06, r²SCAN+rVV10 and rev-vdW-DF2 are relaxed on their own lattices. The screened hybrid, whose exact exchange follows the sheet's screening, is a single point on HSE06's structure. X_Y is X on a site of Y, v a vacancy, ad an adatom and i an interstitial. The levels missed their lab check, by about 15% of the gap against 12 that were measured on substrates, and ordered those no better than chance. HSE06's type of doping was right in 24 of 26 cases. No formation energy was checked against a measurement."], "members": [{"member": "v_Se", "HSE06": 2.51, "r²SCAN+rVV10": 2.41, "rev-vdW-DF2": 2.01}, {"member": "H_Se", "HSE06": 3.03, "r²SCAN+rVV10": 2.93, "rev-vdW-DF2": 2.6}, {"member": "B_Se", "HSE06": 4.73, "r²SCAN+rVV10": 4.62, "rev-vdW-DF2": 4.26}, {"member": "C_Se", "HSE06": 5.12, "r²SCAN+rVV10": 4.95, "rev-vdW-DF2": 4.65}, {"member": "N_Se", "HSE06": 3.29, "r²SCAN+rVV10": 2.86, "rev-vdW-DF2": 2.75}, {"member": "O_Se", "HSE06": -0.67, "r²SCAN+rVV10": -1.07, "rev-vdW-DF2": -1.15}, {"member": "F_Se", "HSE06": -0.91, "r²SCAN+rVV10": -1.18, "rev-vdW-DF2": -1.45}, {"member": "Al_Se", "HSE06": 3.43, "r²SCAN+rVV10": 3.54, "rev-vdW-DF2": 2.93}, {"member": "Si_Se", "HSE06": 3.23, "r²SCAN+rVV10": 3.3, "rev-vdW-DF2": 2.9}, {"member": "P_Se", "HSE06": 2.05, "r²SCAN+rVV10": 2.01, "rev-vdW-DF2": 1.85}, {"member": "S_Se", "HSE06": 0.0, "r²SCAN+rVV10": -0.07, "rev-vdW-DF2": -0.1}, {"member": "Cl_Se", "note": "A carrier spreads over the cell, so this value depends on the cell's size. In r²SCAN+rVV10 it moves by +0.26 eV from Γ to the zone's boundary.", "HSE06": 0.82, "r²SCAN+rVV10": 0.53, "rev-vdW-DF2": 0.03}, {"member": "Sc_Se", "note": "At the charge 0 the same atoms were 1.0 eV lower as another defect, in HSE06, which isn't counted.", "HSE06": 2.99, "r²SCAN+rVV10": 2.89, "rev-vdW-DF2": 2.53}, {"member": "Ti_Se", "note": "At the charge 0 the same atoms were 0.7 eV lower as another defect, in HSE06, which isn't counted.", "HSE06": 3.62, "r²SCAN+rVV10": 3.86, "rev-vdW-DF2": 3.78}, {"member": "V_Se", "note": "Its reservoir is a metal that HSE06 suits poorly.", "HSE06": 3.64, "r²SCAN+rVV10": 4.43, "rev-vdW-DF2": 4.61}, {"member": "Cr_Se", "note": "Its reservoir is a metal that HSE06 suits poorly.", "HSE06": 3.67, "r²SCAN+rVV10": 4.05, "rev-vdW-DF2": 4.21}, {"member": "Mn_Se", "note": "Its reservoir is a metal that HSE06 suits poorly. At the charge 0, r²SCAN+rVV10 has another shape or spin than HSE06, and rev-vdW-DF2 starts from that. At the charge 0 the same atoms were 0.2 eV lower as another defect, in HSE06, which isn't counted.", "HSE06": 3.58, "r²SCAN+rVV10": 3.86, "rev-vdW-DF2": 4.07}, {"member": "Fe_Se", "note": "Its reservoir is a metal that HSE06 suits poorly. At the charge 0 the same atoms were 0.2 eV lower as another defect, in HSE06, which isn't counted.", "HSE06": 4.16, "r²SCAN+rVV10": 4.64, "rev-vdW-DF2": 4.36}, {"member": "Co_Se", "note": "Its reservoir is a metal that HSE06 suits poorly. At the charge 0, r²SCAN+rVV10 has another shape or spin than HSE06, and rev-vdW-DF2 starts from that. At the charge 0 the same atoms were 0.1 eV lower as another defect, in HSE06, which isn't counted.", "HSE06": 3.84, "r²SCAN+rVV10": 4.49, "rev-vdW-DF2": 4.27}, {"member": "Ni_Se", "note": "Its reservoir is a metal that HSE06 suits poorly. At the charge 0 the same atoms were 0.1 eV lower as another defect, in r²SCAN+rVV10, which isn't counted.", "HSE06": 3.48, "r²SCAN+rVV10": 3.74, "rev-vdW-DF2": 3.14}, {"member": "Cu_Se", "note": "At the charge 0 the same atoms were 0.3 eV lower as another defect, in HSE06, which isn't counted.", "HSE06": 3.64, "r²SCAN+rVV10": 3.92, "rev-vdW-DF2": 3.31}, {"member": "Zn_Se", "HSE06": 3.49, "r²SCAN+rVV10": 3.6, "rev-vdW-DF2": 2.96}, {"member": "Ga_Se", "HSE06": 3.19, "r²SCAN+rVV10": 3.27, "rev-vdW-DF2": 2.77}, {"member": "Ge_Se", "HSE06": 2.92, "r²SCAN+rVV10": 2.98, "rev-vdW-DF2": 2.56}, {"member": "As_Se", "HSE06": 1.9, "r²SCAN+rVV10": 1.9, "rev-vdW-DF2": 1.75}, {"member": "Br_Se", "note": "A carrier spreads over the cell, so this value depends on the cell's size. In r²SCAN+rVV10 it moves by +0.28 eV from Γ to the zone's boundary.", "HSE06": 1.11, "r²SCAN+rVV10": 1.1, "rev-vdW-DF2": 0.57}, {"member": "Y_Se", "note": "At the charge 0 the same atoms were 1.2 eV lower as another defect, in HSE06, which isn't counted.", "HSE06": 2.73, "r²SCAN+rVV10": 2.61, "rev-vdW-DF2": 2.28}, {"member": "Zr_Se", "note": "At the charge 0 the same atoms were 1.1 eV lower as another defect, in HSE06, which isn't counted.", "HSE06": 4.07, "r²SCAN+rVV10": 4.04, "rev-vdW-DF2": 3.62}, {"member": "Nb_Se", "note": "At the charge 0 the same atoms were 1.7 eV lower as another defect, in HSE06, which isn't counted.", "HSE06": 5.35, "r²SCAN+rVV10": 5.44, "rev-vdW-DF2": 5.17}, {"member": "Mo_Se", "HSE06": 5.64, "r²SCAN+rVV10": 5.91, "rev-vdW-DF2": 5.99}, {"member": "Ru_Se", "note": "Its reservoir is a metal that HSE06 suits poorly.", "HSE06": 4.51, "r²SCAN+rVV10": 5.05, "rev-vdW-DF2": 5.07}, {"member": "Pd_Se", "note": "Its reservoir is a metal that HSE06 suits poorly.", "HSE06": 1.88, "r²SCAN+rVV10": 2.32, "rev-vdW-DF2": 1.97}, {"member": "Ag_Se", "HSE06": 3.35, "r²SCAN+rVV10": 3.52, "rev-vdW-DF2": 2.96}, {"member": "In_Se", "HSE06": 3.23, "r²SCAN+rVV10": 3.18, "rev-vdW-DF2": 2.59}, {"member": "Sn_Se", "HSE06": 2.76, "r²SCAN+rVV10": 2.87, "rev-vdW-DF2": 2.41}, {"member": "Sb_Se", "HSE06": 2.21, "r²SCAN+rVV10": 2.26, "rev-vdW-DF2": 2.02}, {"member": "Te_Se", "HSE06": 0.43, "r²SCAN+rVV10": 0.5, "rev-vdW-DF2": 0.43}, {"member": "I_Se", "note": "A carrier spreads over the cell, so this value depends on the cell's size. In r²SCAN+rVV10 it moves by +0.02 eV from Γ to the zone's boundary. At the charge 0, r²SCAN+rVV10 has another shape or spin than HSE06, and rev-vdW-DF2 starts from that.", "HSE06": 1.6, "r²SCAN+rVV10": 1.65, "rev-vdW-DF2": 1.06}, {"member": "Hf_Se", "note": "At the charge 0 the same atoms were 1.3 eV lower as another defect, in HSE06, which isn't counted.", "HSE06": 4.68, "r²SCAN+rVV10": 4.69, "rev-vdW-DF2": 4.08}, {"member": "Ta_Se", "note": "At the charge 0 the same atoms were 1.9 eV lower as another defect, in HSE06, which isn't counted.", "HSE06": 6.28, "r²SCAN+rVV10": 6.34, "rev-vdW-DF2": 5.84}, {"member": "W_Se", "note": "At the charge 0 the same atoms were 1.6 eV lower as another defect, in HSE06, which isn't counted.", "HSE06": 6.53, "r²SCAN+rVV10": 6.63, "rev-vdW-DF2": 5.84}, {"member": "Re_Se", "note": "Its reservoir is a metal that HSE06 suits poorly.", "HSE06": 6.28, "r²SCAN+rVV10": 6.5, "rev-vdW-DF2": 5.9}, {"member": "Pt_Se", "note": "Its reservoir is a metal that HSE06 suits poorly.", "HSE06": 2.11, "r²SCAN+rVV10": 2.44, "rev-vdW-DF2": 2.1}, {"member": "Au_Se", "HSE06": 2.89, "r²SCAN+rVV10": 3.02, "rev-vdW-DF2": 2.51}, {"member": "Pb_Se", "HSE06": 3.06, "r²SCAN+rVV10": 3.02, "rev-vdW-DF2": 2.6}, {"member": "Bi_Se", "HSE06": 2.44, "r²SCAN+rVV10": 2.48, "rev-vdW-DF2": 2.2}], "agreement": {"margin": 0.1, "all methods": {"on_each_member's_sign": {"agree": 44, "disagree": 0, "too_close_to_tell": 2}, "on_each_pair's_order": {"agree": 939, "disagree": 23, "too_close_to_tell": 73}}, "r²SCAN+rVV10 against HSE06": {"on_each_member's_sign": {"agree": 45, "disagree": 0, "too_close_to_tell": 1}, "on_each_pair's_order": {"agree": 970, "disagree": 8, "too_close_to_tell": 57}, "mean_difference": 0.09, "mean_absolute_difference_as_percent_of_the_mean_size": 6.0, "mean_absolute_difference_in_changes_between_members_as_percent_of_their_mean_size": 14.8}, "rev-vdW-DF2 against HSE06": {"on_each_member's_sign": {"agree": 44, "disagree": 0, "too_close_to_tell": 2}, "on_each_pair's_order": {"agree": 947, "disagree": 19, "too_close_to_tell": 69}, "mean_difference": -0.241, "mean_absolute_difference_as_percent_of_the_mean_size": 12.7, "mean_absolute_difference_in_changes_between_members_as_percent_of_their_mean_size": 21.8}}}, {"quantity": "the (+1/0) level, in eV above the middle of each method's own gap"}, {"quantity": "the (0/-1) level, in eV above the middle of each method's own gap"}]}